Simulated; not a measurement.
{"material": "amorphous SiO₂/largely crystalline HfO₂ with an oxide layer of 75% Sn and 25% Ge", "family": "dipole layers between amorphous silica and largely crystalline hafnia", "design": {"dopant": "Sn", "codopant": "Ge", "share": 25}, "added_cations_1e14_per_cm2": {"Ge": 1.81, "Sn": 5.44}, "method": "Learned potentials made this structure. NEP89 quenched the two films, and PET-MAD relaxed them, and then, with every mass set to 25 u, melted the middle of the stack at 5000 K, held it at 3200 K for 4.5 ps, cooled it to 1400 K in 9 ps and then to 100 K, and relaxed it. r²SCAN at 500 eV (PAW, Γ point, dipole correction) then relaxed it for up to 12 steps, towards 0.12 eV/Å. Atoms tagged 0 stayed where the potentials put them, and those tagged 2 moved as one body. The undoped stacks' and crystalline oxides' values were calculated beforehand in the DFT code, with the same PAW files. A threshold shift is the vacuum step of a blank, which is the same stack with a layer of HfO₂, less this stack's.", "check_against_measurements": "This method missed its check: for six elements, differences between mean shifts were 0.32 V off, where 0.25 was allowed and predicting no change gives 0.44. That supports a large change's direction, and not its size. The other quantities are unchecked. No measured shift was compared for Ge. No measured shift was compared for Sn.", "limits": "There is no silicon channel, gate metal or fixed charge, and the layer was put at the interface by hand. The potentials have no explicit long-range electrostatics. PET-MAD's energies favour large dipoles more than r²SCAN's do, so it probably exaggerates differences between layers. The slab's free faces can set its gap. The melt's height is fixed by an assumed volume for each oxide, which the added thickness mostly repeats.", "note": "This is one small glass. Its step scatters from glass to glass by 0.6 to 1.2 V, depending on the layer, so only the mean of many is a prediction. A state's shares are as the DFT code divides it among the atoms, and another division would give other shares.", "zero_of_the_shifts": "The blank only adds HfO₂ to HfO₂, which should shift nothing, yet its vacuum step lies 0.26 ± 0.05 V from that of the stack with no layer, for an unknown cause. So the zero of these shifts is unsure by about that much, and those from the blank were mostly more negative than the measured ones.", "threshold_shift_of_all_cells_V": {"mean": 0.03, "standard_error": 0.074, "cells": 123, "mean_from_the_stack_with_no_layer": 0.295}, "r2SCAN": {"vacuum_step_hafnia_less_silica_eV": -1.491, "slab_gap_eV": 2.024, "highest_filled_state_shares": {"Si": 0.0, "O": 0.95, "Hf": 0.04, "Sn": 0.0, "Ge": 0.0}, "lowest_empty_state_shares": {"Si": 0.0, "O": 0.55, "Hf": 0.03, "Sn": 0.4, "Ge": 0.02}, "threshold_shift_V": -0.053, "largest_force_left_eV_per_angstrom": 0.043, "dopants": {"Ge": {"effective_coordination_number": 3.96, "oxygen_bond_angstrom": 1.754, "share_of_its_oxygens_on_Si": 0.12, "share_of_its_oxygens_on_Hf": 0.5}, "Sn": {"effective_coordination_number": 4.15, "oxygen_bond_angstrom": 1.982, "share_of_its_oxygens_on_Si": 0.25, "share_of_its_oxygens_on_Hf": 0.45}}, "Si_O_Si_bridges": 44, "oxygens_on_one_Si": 8, "O_O_bonds": 0}, "structure_from_the_learned_potentials": {"cell_angstrom": [10.5, 10.5, 29.0], "elements": "Si O Si Si Si O O O O Si O O Si O O O O O Si O O Si O O Si Si O Si O Si O O O O Si O O Si O Si O O O Si Si O Si Si Si O Si O O O Si O O O O O O O O Si O O O O O Si O O Hf O Hf O O O O O O Hf O O O Hf Hf O Hf O O Hf Hf Hf O O Hf O Hf O O Hf Hf Hf O Hf O O O Hf O O Hf Hf Hf O O O O O O Hf O O Hf O O O O O O O O O O Hf O O Hf Hf O O O O O Sn O Sn O Ge O O Sn Sn Sn O O O Sn O Ge O O O O O O O", "tags": "000010011100010000011100110110011101101110000110110000111001101111001000221212122212212122222111211121122122221122122121122111222221111112111111111111111111111111111111", "positions_angstrom": [[8.664, 9.329, 6.187], [10.185, 8.838, 6.126], [7.684, 6.596, 6.04], [7.259, 2.282, 8.466], [7.855, 8.98, 11.573], [2.057, 10.131, 6.108], [5.978, 1.662, 7.673], [2.738, 5.5, 11.043], [4.457, 7.536, 11.798], [2.798, 2.376, 9.032], [9.453, 3.037, 5.194], [3.985, 9.291, 7.584], [4.941, 5.082, 6.214], [10.259, 10.385, 9.505], [10.035, 4.465, 7.443], [1.264, 8.725, 8.172], [8.048, 9.364, 7.707], [1.68, 3.224, 8.24], [7.469, 8.053, 8.507], [3.844, 10.111, 12.32], [3.573, 7.317, 9.395], [2.967, 8.871, 15.007], [6.226, 5.941, 5.697], [8.746, 0.332, 5.577], [5.269, 4.373, 9.138], [4.002, 6.435, 10.696], [8.416, 2.32, 7.351], [9.277, 0.834, 10.405], [4.15, 3.22, 9.304], [5.539, 1.998, 6.127], [4.389, 0.881, 5.856], [0.821, 5.954, 12.736], [10.332, 7.742, 10.103], [7.972, 1.451, 9.66], [3.386, 0.126, 6.898], [2.249, 1.881, 10.447], [0.325, 4.868, 9.86], [2.026, 5.938, 6.061], [8.656, 10.363, 11.534], [4.888, 9.108, 11.64], [6.745, 3.7, 9.059], [6.88, 1.986, 5.204], [7.811, 8.13, 5.439], [4.512, 8.522, 8.885], [0.859, 4.606, 8.357], [10.178, 1.994, 11.104], [1.211, 2.068, 11.662], [1.22, 8.806, 6.551], [2.102, 4.993, 12.456], [5.234, 5.426, 10.367], [9.922, 4.499, 5.814], [8.8, 5.603, 5.418], [1.813, 5.718, 7.662], [5.887, 7.891, 8.366], [2.23, 9.895, 12.364], [1.545, 3.468, 12.394], [6.389, 9.255, 12.2], [4.932, 5.23, 7.817], [3.539, 5.602, 5.595], [1.742, 9.3, 10.907], [1.465, 0.799, 12.647], [0.9, 5.006, 5.298], [4.872, 9.539, 10.076], [0.687, 9.042, 9.667], [7.742, 8.225, 10.113], [8.706, 8.086, 12.636], [4.967, 3.49, 5.903], [1.839, 7.519, 5.808], [2.042, 8.895, 13.632], [8.409, 1.913, 5.78], [7.998, 6.759, 7.655], [3.024, 1.074, 8.141], [6.14, 5.13, 22.28], [7.252, 3.38, 21.99], [4.495, 10.434, 19.718], [9.973, 10.378, 21.792], [8.694, 4.829, 19.886], [7.583, 1.631, 23.804], [6.487, 3.603, 18.444], [4.774, 1.628, 23.756], [9.972, 3.373, 21.788], [3.476, 10.378, 23.379], [4.057, 7.659, 15.031], [2.004, 10.377, 21.987], [7.254, 10.382, 21.991], [7.004, 8.559, 18.567], [0.888, 1.627, 22.269], [3.82, 2.752, 14.835], [0.89, 8.628, 22.272], [2.332, 8.629, 23.802], [2.331, 1.63, 23.795], [8.728, 3.378, 23.377], [0.89, 5.126, 22.27], [9.707, 3.055, 19.657], [5.769, 8.535, 20.207], [5.754, 1.687, 16.751], [6.141, 8.632, 22.279], [5.869, 5.358, 20.125], [9.817, 6.822, 19.485], [3.363, 3.225, 17.989], [4.724, 10.38, 21.796], [4.238, 7.01, 19.655], [1.924, 4.967, 18.433], [8.727, 10.38, 23.379], [7.585, 5.129, 23.806], [1.827, 8.852, 18.21], [10.026, 1.629, 23.749], [4.774, 5.129, 23.755], [2.002, 6.878, 21.988], [6.138, 1.631, 22.28], [5.896, 1.665, 20.031], [8.55, 1.446, 19.902], [3.477, 6.877, 23.38], [3.474, 3.378, 23.379], [9.689, 10.204, 19.693], [9.971, 6.877, 21.789], [4.774, 8.627, 23.752], [0.603, 8.526, 20.064], [2.331, 5.128, 23.801], [7.852, 6.565, 18.327], [2.531, 6.911, 18.37], [8.73, 6.878, 23.38], [7.584, 8.634, 23.806], [0.617, 1.594, 20.217], [4.629, 3.363, 19.626], [5.933, 10.248, 18.365], [4.723, 6.878, 21.796], [10.026, 5.126, 23.745], [4.723, 3.378, 21.797], [2.003, 3.38, 21.984], [10.026, 8.623, 23.748], [3.262, 8.809, 19.791], [8.536, 8.498, 19.928], [10.232, 8.168, 17.743], [3.394, 1.695, 20.037], [1.943, 1.64, 18.608], [0.721, 5.3, 20.114], [7.252, 6.881, 21.996], [7.076, 1.496, 18.199], [3.889, 1.356, 16.172], [9.643, 0.252, 15.361], [8.895, 2.431, 17.594], [8.375, 10.193, 17.963], [1.971, 5.09, 16.231], [7.281, 8.423, 16.383], [5.742, 7.129, 15.887], [8.612, 5.5, 12.278], [3.67, 4.603, 15.274], [3.239, 0.106, 17.983], [8.286, 6.647, 13.579], [1.719, 1.676, 16.463], [3.245, 5.276, 13.523], [10.134, 6.142, 11.172], [0.021, 5.406, 15.836], [9.202, 9.128, 16.356], [0.721, 3.255, 18.318], [1.921, 8.706, 16.226], [9.44, 6.856, 14.989], [10.277, 1.972, 16.203], [5.168, 5.273, 16.282], [7.202, 5.094, 19.011], [5.334, 7.408, 17.943], [6.703, 6.545, 14.207], [10.034, 3.645, 15.149], [3.454, 5.055, 19.811], [10.465, 5.676, 17.778], [3.82, 10.241, 15.13], [0.602, 0.064, 18.268]]}, "structure_after_r2SCAN": {"cell_angstrom": [10.5, 10.5, 29.0], "elements": "Si O Si Si Si O O O O Si O O Si O O O O O Si O O Si O O Si Si O Si O Si O O O O Si O O Si O Si O O O Si Si O Si Si Si O Si O O O Si O O O O O O O O Si O O O O O Si O O Hf O Hf O O O O O O Hf O O O Hf Hf O Hf O O Hf Hf Hf O O Hf O Hf O O Hf Hf Hf O Hf O O O Hf O O Hf Hf Hf O O O O O O Hf O O Hf O O O O O O O O O O Hf O O Hf Hf O O O O O Sn O Sn O Ge O O Sn Sn Sn O O O Sn O Ge O O O O O O O", "tags": "000010011100010000011100110110011101101110000110110000111001101111001000221212122212212122222111211121122122221122122121122111222221111112111111111111111111111111111111", "positions_angstrom": [[8.664, 9.329, 6.187], [10.185, 8.838, 6.126], [7.684, 6.596, 6.04], [7.259, 2.282, 8.466], [7.784, 8.954, 11.584], [2.057, 10.131, 6.108], [5.978, 1.662, 7.673], [2.69, 5.498, 11.019], [4.41, 7.516, 11.797], [2.79, 2.368, 9.036], [9.453, 3.037, 5.194], [3.985, 9.291, 7.584], [4.941, 5.082, 6.214], [10.19, 10.337, 9.48], [10.035, 4.465, 7.443], [1.264, 8.725, 8.172], [8.048, 9.364, 7.707], [1.68, 3.224, 8.24], [7.469, 8.053, 8.507], [3.749, 10.054, 12.344], [3.571, 7.31, 9.382], [2.682, 8.528, 14.896], [6.226, 5.941, 5.697], [8.746, 0.332, 5.577], [5.258, 4.364, 9.138], [3.971, 6.419, 10.684], [8.416, 2.32, 7.351], [9.222, 0.779, 10.394], [4.138, 3.211, 9.313], [5.539, 1.998, 6.127], [4.389, 0.881, 5.856], [0.758, 5.871, 12.72], [10.286, 7.715, 10.098], [7.923, 1.406, 9.656], [3.386, 0.126, 6.898], [2.225, 1.841, 10.44], [0.311, 4.84, 9.855], [2.026, 5.938, 6.061], [8.632, 10.311, 11.545], [4.823, 9.094, 11.647], [6.742, 3.699, 9.061], [6.88, 1.986, 5.204], [7.811, 8.13, 5.439], [4.512, 8.522, 8.885], [0.859, 4.606, 8.357], [10.13, 1.942, 11.066], [1.158, 1.997, 11.628], [1.22, 8.806, 6.551], [2.041, 4.916, 12.394], [5.206, 5.411, 10.373], [9.922, 4.499, 5.814], [8.8, 5.603, 5.418], [1.813, 5.718, 7.662], [5.887, 7.891, 8.366], [2.14, 9.813, 12.322], [1.446, 3.408, 12.344], [6.322, 9.269, 12.202], [4.932, 5.23, 7.817], [3.539, 5.602, 5.595], [1.72, 9.278, 10.835], [1.38, 0.72, 12.615], [0.9, 5.006, 5.298], [4.827, 9.536, 10.088], [0.64, 9.013, 9.64], [7.708, 8.212, 10.12], [8.542, 8.005, 12.669], [4.967, 3.49, 5.903], [1.839, 7.519, 5.808], [1.859, 8.704, 13.474], [8.409, 1.913, 5.78], [7.998, 6.759, 7.655], [3.024, 1.074, 8.141], [5.705, 4.718, 22.14], [6.816, 2.968, 21.85], [4.075, 10.029, 19.575], [9.538, 9.966, 21.652], [8.261, 4.453, 19.757], [7.147, 1.219, 23.664], [6.066, 3.202, 18.37], [4.338, 1.216, 23.616], [9.537, 2.961, 21.648], [3.04, 9.965, 23.239], [3.749, 7.306, 14.928], [1.568, 9.965, 21.847], [6.818, 9.97, 21.85], [6.595, 8.162, 18.422], [0.453, 1.215, 22.129], [3.399, 2.394, 14.699], [0.455, 8.215, 22.132], [1.896, 8.216, 23.662], [1.896, 1.218, 23.655], [8.292, 2.966, 23.237], [0.455, 4.714, 22.13], [9.285, 2.684, 19.523], [5.353, 8.123, 20.056], [5.26, 1.374, 16.729], [5.706, 8.22, 22.138], [5.454, 5.0, 19.976], [9.405, 6.416, 19.338], [2.921, 2.846, 17.86], [4.289, 9.968, 21.656], [3.835, 6.607, 19.507], [1.525, 4.559, 18.308], [8.292, 9.968, 23.239], [7.149, 4.717, 23.666], [1.431, 8.444, 18.051], [9.59, 1.216, 23.608], [4.339, 4.717, 23.615], [1.567, 6.465, 21.848], [5.702, 1.219, 22.139], [5.468, 1.249, 19.909], [8.132, 1.074, 19.778], [3.041, 6.465, 23.24], [3.038, 2.965, 23.239], [9.269, 9.809, 19.571], [9.535, 6.464, 21.648], [4.339, 8.215, 23.612], [0.18, 8.107, 19.912], [1.896, 4.715, 23.661], [7.455, 6.161, 18.148], [2.127, 6.498, 18.242], [8.295, 6.466, 23.24], [7.149, 8.222, 23.666], [0.192, 1.222, 20.074], [4.207, 2.956, 19.498], [5.525, 9.848, 18.231], [4.288, 6.466, 21.655], [9.59, 4.714, 23.605], [4.288, 2.966, 21.657], [1.568, 2.967, 21.844], [9.591, 8.211, 23.608], [2.848, 8.405, 19.64], [8.126, 8.089, 19.775], [9.844, 7.784, 17.569], [2.972, 1.298, 19.899], [1.513, 1.234, 18.485], [0.288, 4.842, 19.967], [6.817, 6.469, 21.856], [6.654, 1.107, 18.091], [3.45, 1.015, 16.068], [9.228, -0.029, 15.287], [8.436, 2.079, 17.464], [7.97, 9.815, 17.852], [1.654, 4.744, 16.1], [6.935, 8.075, 16.244], [5.45, 6.755, 15.715], [8.513, 5.422, 12.117], [3.383, 4.235, 15.188], [2.812, -0.283, 17.859], [8.058, 6.485, 13.442], [1.302, 1.262, 16.327], [3.206, 5.062, 13.46], [10.092, 6.102, 11.144], [-0.286, 5.11, 15.69], [8.837, 8.825, 16.24], [0.271, 2.839, 18.116], [1.581, 8.318, 16.062], [9.171, 6.591, 14.879], [9.88, 1.692, 16.127], [4.967, 4.873, 16.088], [6.78, 4.716, 18.861], [4.944, 7.006, 17.778], [6.467, 6.292, 14.028], [9.685, 3.349, 15.05], [3.041, 4.647, 19.69], [10.091, 5.294, 17.639], [3.554, 9.872, 15.09], [0.192, -0.346, 18.159]]}, "run_times": ["melt and quench of 2 cells with the learned potential PET-MAD, 64 runs (168 atoms): 3,478 to 8,667 s each on 4 vCPUs (AMD EPYC).", "r²SCAN relaxation, 128 runs (168 atoms): 98 to 833 s each on 16 vCPUs (AMD EPYC, Intel Xeon).", "HSE06 single point, 4 runs (168 atoms): 520 to 907 s each on 16 vCPUs (AMD EPYC, Intel Xeon)."]}